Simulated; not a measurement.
{"formula": "LiCaAlF6", "space_group": "P-31c", "property": "the elastic constants, and the bulk, shear and Young's moduli", "method": {"name": "small strains, starting from the crystal as relaxed in r²SCAN+rVV10", "program": "our DFT code", "run_in": "r²SCAN+rVV10", "as_run": ["Our DFT code strained the relaxed crystal, in r²SCAN+rVV10."], "in_general": "The cell is strained slightly along each independent direction, its atoms are relaxed, and the elastic constants are read from the stresses, in the ground state's own method and magnetic order. The moduli are Hill's means for a dense polycrystal at 0 K. They say how a perfect crystal gives at first, and nothing of when it yields or breaks. Our DFT code, VASP or ABINIT gives the forces and stresses, and our own scripts fit the constants to them. Outside our DFT code they also relax the atoms, and they correct VASP's stress for its cutoff."}, "notes": ["Our DFT code strained the relaxed crystal, in r²SCAN+rVV10."], "values": {"bulk_modulus_in_GPa": 78, "shear_modulus_in_GPa": 40, "Young's_modulus_in_GPa": 102}, "structure": {"cell": {"a": 4.965, "c": 9.611}, "sites": [["Li", "2c", "1/3", "2/3", 0.25], ["Ca", "2b", 0, 0, 0], ["Al", "2d", "2/3", "1/3", 0.25], ["F", "12i", 0.027, 0.3753, 0.643]], "relaxed_in": "r²SCAN+rVV10", "starting_structure": "a measured one from the Crystallography Open Database"}, "notes_on_the_results": {"notes": ["Elastic constants in GPa (atoms relaxed under strains of about 1%, x along a and y in the plane of a and b): C₁₁ = 128, C₁₂ = 48.4, C₁₃ = 57.5, C₃₃ = 114, C₄₄ = 55.9, C₁₅ = 21.2.", "A polycrystal, by Hill's mean: bulk modulus 77.6 GPa, shear modulus 39.8 GPa, Young's modulus 102 GPa, Poisson's ratio 0.28."]}, "run_times": {"this_calculation": ["Our DFT code, r²SCAN+rVV10 relaxation in a fixed cell for the elastic constants, 5 runs (18 atoms, 108 k-points): from 5 s (1 step) to 22 s (4 steps) on 16 vCPUs, summing to 59 s."]}}